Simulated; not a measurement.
{"formula": "Na4NiRuO6", "space_group": "C2", "property": "relaxed structure and formation energy", "method": {"name": "r²SCAN+U (U = 2.4 eV on Ni)", "program": "dft", "known_error": "On oxides and halides with a U in our tests, it missed measured formation enthalpies by 0.03 eV per atom and volumes by 1% on average. Its competing phases and elements may have used any of our builds. Put on one zero, their energies agreed within 0.13 meV per atom in nine of ten, but about one magnetic run in fifty ended in another state."}, "notes": ["A learned potential took the relaxation's first steps, and DFT finished it. No distortion of lower symmetry was looked for, except any that an order of spins or orbitals brings, so the crystal may be unstable against one.", "The hull is built from a list of measured and predicted phases of these elements, in the same method. Most of those were relaxed by a learned potential and then loosely by DFT, which in a few left the potential's cell as it was.", "The energies of the metals with a U, and of O₂, F₂ and Cl₂, each have a shift that is fitted to measured formation enthalpies.", "A label such as Na1 counts that element's sites, in the structure's order.", "The formation energy is relative to bcc Na, Ni's fitted energy, hcp Ru and O₂'s fitted energy.", "Our list of phases has no other structure of this formula, so none was compared.", "Its gap is called direct or indirect in the zone of the magnetic cell, which is twice as large as the crystal's primitive cell and folds its bands.", "The calculation leaves out spin–orbit coupling, which is strong on Ru, and can change or remove the moments, and with them the order and any gap.", "r²SCAN+U can choose the wrong magnetic order, or give one to a crystal that really has none."], "caution": "Some of these results are doubtful; see the notes after them.", "values": {"formation_energy_eV_per_atom": -1.543, "energy_above_hull_meV_per_atom": 25, "band_gap_eV": 0.55, "gap_is_direct": false, "least_direct_gap_eV": 0.58, "density_g_per_cm3": 4.45, "volume_Å3_per_atom": 10.81, "magnetic_order": "antiferromagnetic", "kind_of_order_is_decided_in_this_method": true, "net_moment_μB_per_formula_unit": 0.0, "dimensions_of_bonding": 3, "is_polar": true, "nearest_neighbours_Å": {"Ru–O": 1.93, "Ni–O": 1.97, "Na–O": 2.23}, "neighbours": {"Na1 and Na3": "6 O at 2.23 to 2.55 Å [NaO₆ octahedron, uneven bonds, angles 75 to 106°]", "Na2": "6 O (2 at 2.27, 2 at 2.36 and 2 at 2.39 Å) [NaO₆ octahedron, angles 74 to 105°]", "Na4": "6 O (2 at 2.23, 2 at 2.24 and 2 at 2.28 Å) [NaO₆ octahedron, angles 80 to 100°]", "Ni": "6 O (2 at 1.97, 2 at 1.99 and 2 at 2.16 Å) [NiO₆ octahedron, angles 77 to 95°]", "Ru": "6 O (2 at 1.93, 2 at 1.97 and 2 at 2.01 Å) [RuO₆ octahedron, angles 79 to 97°]", "O1, O2 and O3": "1 Ni at 1.97 to 2.16 Å, 1 Ru at 1.93 to 2.01 Å and 4 Na at 2.23 to 2.55 Å"}, "shortest_distances_of_other_pairs_Å": {"Na–Na": 2.89, "Na–Ru": 3.0, "Ni–Ru": 3.06, "Na–Ni": 3.07}, "lowest_mixture_of_other_formulas": [{"formula": "Na3RuO4", "space_group": "C2/m", "share_of_atoms": 0.667, "formation_energy_eV_per_atom": -1.672, "structure_is_from": "the Materials Project"}, {"formula": "NaNiO2", "space_group": "C2/m", "share_of_atoms": 0.333, "formation_energy_eV_per_atom": -1.359, "structure_is_from": "the Materials Project"}], "energy_above_that_mixture_meV_per_atom": 25}, "structure": {"cell": {"a": 5.37, "b": 9.128, "c": 5.62, "beta": 109.63}, "sites": [["Na", "2a", 0, 0, 0], ["Na", "2a", 0, 0.3165, 0], ["Na", "2a", 0, 0.6645, 0], ["Na", "2b", 0, 0.1571, 0.5], ["Ni", "2b", 0, 0.8203, 0.5], ["Ru", "2b", 0, 0.4856, 0.5], ["O", "4c", 0.1977, 0.6563, 0.7046], ["O", "4c", 0.2436, 0.4711, 0.3053], ["O", "4c", 0.238, 0.3452, 0.7177]], "relaxed_in": "r²SCAN+U (U = 2.4 eV on Ni)", "before_relaxation": {"source": "a calculated one from the Open Quantum Materials Database", "space_group": "C2", "cell": {"a": 5.369, "b": 9.288, "c": 5.561, "beta": 109.09}, "sites": [["Na", "2a", 0, 0, 0], ["Na", "2a", 0, 0.3165, 0], ["Na", "2a", 0, 0.6679, 0], ["Na", "2b", 0, 0.1599, 0.5], ["Ni", "2b", 0, 0.8268, 0.5], ["Ru", "2b", 0, 0.4931, 0.5], ["O", "4c", 0.2025, 0.6516, 0.7101], ["O", "4c", 0.2292, 0.4799, 0.2912], ["O", "4c", 0.2417, 0.3493, 0.7103]]}}, "notes_on_the_results": {"notes": ["Through their 6 O, Na1 to Na3 each share edges with 8 Na, 2 Ni and 2 Ru, and corners with 2 Na (Na–O–Na 162 to 168°), 2 Ni and 2 Ru. Through its 6 O, Na4 shares edges with 6 Na, 3 Ni and 3 Ru, and corners with 6 Na (Na–O–Na 162 to 168°). Through its 6 O, Ni shares edges with 9 Na and 3 Ru, and corners with 6 Na. Through its 6 O, Ru shares edges with 9 Na and 3 Ni, and corners with 6 Na.", "The relaxed crystal is itself among the listed phases, one from OQMD.", "Occupations of the d shells' natural orbitals, out of 1 for each spin, with U = 2.4 eV on Ni: Ni, majority 1.00 × 3, 0.99, 0.74 and minority 1.00 × 2, 0.99, 0.27, 0.21.", "The electrons with a U may settle in several states, and this is the lowest that a search found in this cell.", "The crystal has moments on Ru, which has no U, and in our tests on such compounds the gap in r²SCAN+U was typically a third of HSE06's."]}, "run_times": {"relaxation_and_ground_state": ["The learned potential PET-OMat, first guess at the structure, which DFT may not use (12 atoms): 15 s on 4 vCPUs (Intel Xeon).", "r²SCAN+U single point, 27 runs: from 8 s (12 atoms, 100 k-points, light settings) to 3.4 min (24 atoms, 144 k-points, spin-polarised) on 4 vCPUs, summing to 20 min.", "r²SCAN+U search for the lowest filling of the orbitals, 2 runs (spin-polarised, light settings): 15 s (24 atoms, 12 k-points) and 44 s (12 atoms, 3×3×3 k-mesh) on 4 vCPUs.", "r²SCAN+U relaxation, 2 runs (spin-polarised, 14 steps): 9 s (12 atoms, 288 k-points) and 10 s (24 atoms, 84 k-points) on one H100 GPU.", "r²SCAN+U relaxation, 2 runs (spin-polarised, 7 steps): 40 s (24 atoms, 64 k-points) and 49 s (12 atoms, 160 k-points) on 4 vCPUs.", "r²SCAN+U relaxation, 2 runs (24 atoms, spin-polarised): 1.9 min (72 k-points, 18 steps) and 2.2 min (84 k-points, 15 steps) on 16 vCPUs (AMD EPYC).", "r²SCAN+U single point with band energies, 2 runs (24 atoms, 144 k-points, spin-polarised): 51 s (bands at 150 k-points) and 65 s (bands at 40 k-points) on 16 vCPUs.", "Together these used 3.1 vCPU-hours and 18 s of an H100."]}}